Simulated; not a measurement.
{"formula": "ScAl7N8", "space_group": "Cm", "property": "a dopant's or impurity's charge states, levels and formation energy", "of": {"defect": "Pd on Sc's site"}, "series": ["Guests on Sc's site in ScAl7N8 (Cm)", "Pd on Sc's site in different crystals"], "results": {"r²SCAN": {"method": {"name": "r²SCAN supercell at one k-point, searched from several starting structures in PBEsol, corrected for its size, and set against HSE06's band edges, with the energies of the states that are stable or nearly so from a larger supercell of 128 atoms", "program": "VASP 6.6.1 for the supercells and the alignment of the band edges, and our DFT code for the host's permittivities, gap in HSE06 and competing phases, with our own scripts for the search, the relaxations and the size correction", "known_error": "As it's run here, against 33 measured levels of 4d and 5d metals on a site (21 in Si or Ge), this method was 0.18 eV off on average, or 14% of the gap (35% at worst), and mostly too high, where guessing mid-gap is 26% off. Any that it didn't find in the gap (5) count as at its edge. That passed our mark. The tests of the method as it's run here weren't blind: the calculation, and our rules for which values count, were refined after results on those cases had been seen, though nothing was fitted to them. Formation energies were checked only for 8 interstitial 3d metals in Si, and were 0.43 eV (16%) from measured ones on average, and mostly too low.", "formation_energies": "They are VASP's, all raised by 0.09 eV, which is our DFT code's difference from it on single points at a charge of 0, each with its own elements. That is because VASP's PAW files here are lighter."}, "values": {"host_band_gap_in_HSE06_eV": 5.35, "stable_charges": [3, 2, 1, 0, -1, -2, -3], "transition_levels": [{"charges": "+3/+2", "above_valence_band_eV": 0.23, "below_conduction_band_eV": 5.12}, {"charges": "+2/+1", "above_valence_band_eV": 0.83, "below_conduction_band_eV": 4.51}, {"charges": "+1/0", "above_valence_band_eV": 1.64, "below_conduction_band_eV": 3.71}, {"charges": "0/-1", "above_valence_band_eV": 3.01, "below_conduction_band_eV": 2.33}, {"charges": "-1/-2", "above_valence_band_eV": 3.81, "below_conduction_band_eV": 1.54}, {"charges": "-2/-3", "above_valence_band_eV": 4.46, "below_conduction_band_eV": 0.89}], "formation_energy_with_fermi_level_at_valence_band_top_eV": {"+3": 1.28, "+2": 1.51, "+1": 2.34, "0": 3.98, "-1": 6.99, "-2": 10.8, "-3": 15.26}, "formation_energy_with_fermi_level_in_mid_gap_eV": 3.98, "growth_for_these_energies": {"favours_the_defect": "most", "chemical_potentials_from_elements_at_0_K_eV": {"Pd": -0.13, "Sc": -3.33}, "in_equilibrium_with": ["the phases into which the crystal would decompose, in its place", "N₂ gas at 1000 K and 1 bar", "solid Pd₅Al₂ (structure by analogy)", "solid AlN from the Materials Project", "solid ScN from the Materials Project"]}, "unpaired_electrons": {"+3": 0, "+2": 1, "+1": 2, "0": 3, "-1": 2, "-2": 1, "-3": 0}, "capture_of_a_carrier": {"charge_before": -1, "captures": "hole", "zero_phonon_line_eV": 3.01, "relaxation_energy_eV": 0.5, "mean_phonon_energy_meV": 76, "huang_rhys_factor": 6.6, "classical_barrier_to_nonradiative_capture_eV": 3.18, "emission_peak_if_radiative_eV": 2.51, "emission_width_at_300_K_eV": 0.48}}, "bader_charges": {"method": "Bader's partition of r²SCAN's density in our DFT code, on VASP's structures and spins, in units of e. They are usually much smaller than formal charges.", "by_the_cell's_charge": {"+3": {"guest": 1.07, "atom_that_it_replaces": 1.87, "nearest_neighbours": [{"element": "N", "count": 4, "mean_charge": -1.7, "in_the_perfect_crystal": -2.34}]}, "+2": {"guest": 0.98, "atom_that_it_replaces": 1.87, "nearest_neighbours": [{"element": "N", "count": 4, "mean_charge": -1.82, "in_the_perfect_crystal": -2.34}]}, "+1": {"guest": 0.86, "atom_that_it_replaces": 1.87, "nearest_neighbours": [{"element": "N", "count": 4, "mean_charge": -1.95, "in_the_perfect_crystal": -2.34}]}, "0": {"guest": 0.73, "atom_that_it_replaces": 1.87, "nearest_neighbours": [{"element": "N", "count": 4, "mean_charge": -2.08, "in_the_perfect_crystal": -2.34}]}, "−1": {"guest": 0.53, "atom_that_it_replaces": 1.87, "nearest_neighbours": [{"element": "N", "count": 4, "mean_charge": -2.21, "in_the_perfect_crystal": -2.34}]}, "−2": {"guest": 0.14, "atom_that_it_replaces": 1.87, "nearest_neighbours": [{"element": "N", "count": 4, "mean_charge": -2.29, "in_the_perfect_crystal": -2.34}]}, "−3": {"guest": -0.32, "atom_that_it_replaces": 1.87, "nearest_neighbours": [{"element": "N", "count": 4, "mean_charge": -2.36, "in_the_perfect_crystal": -2.34}]}}}, "second_code": {"method": "Our DFT code repeated the stable states in r²SCAN as single points on VASP's structures and spins, with its own PAW files and its own energies of the elements. It then searched each for a lower electronic state, with the spin free and the atoms held. The structures, the band edges, any change in a larger supercell and any hydrogen-like estimate are taken from the first calculation, so those aren't checked.", "levels_above_valence_band": {"(+3/+2)": {"VASP_eV": 0.23, "dft_eV": 0.25, "difference_as_percent_of_the_gap": 0.4}, "(+2/+1)": {"VASP_eV": 0.83, "dft_eV": 0.84, "difference_as_percent_of_the_gap": 0.1}, "(+1/0)": {"VASP_eV": 1.64, "dft_eV": 1.63, "difference_as_percent_of_the_gap": -0.1}, "(0/−1)": {"VASP_eV": 3.01, "dft_eV": 2.98, "difference_as_percent_of_the_gap": -0.6}, "(−1/−2)": {"VASP_eV": 3.81, "dft_eV": 3.8, "difference_as_percent_of_the_gap": -0.2}, "(−2/−3)": {"VASP_eV": 4.46, "dft_eV": 4.44, "difference_as_percent_of_the_gap": -0.3}}, "formation_energy_from_the_elements_in_mid_gap": {"VASP_eV": 7.09, "dft_eV": 7.18, "difference_as_percent": 1.3}, "search_by_charge": {"+3": "It found no state more than 0.05 eV lower.", "+2": "It found no state more than 0.05 eV lower.", "+1": "It found no state more than 0.05 eV lower.", "0": "It found no state more than 0.05 eV lower.", "−1": "It found no state more than 0.05 eV lower.", "−2": "It found no state more than 0.05 eV lower.", "−3": "It found no state more than 0.05 eV lower."}}, "g0w0": {"method": "Our DFT code ran G₀W₀ from r²SCAN, without spin–orbit coupling, on the host's own cell, with a k-mesh of 3×3×3, and on the defect's closed shells, with the supercell's 64 sites and one k-point. A closed shell's quasiparticle gives the level with the atoms held, and our own code corrects that for the cell's size, taking its charge as a point. VASP's energy of the relaxation that follows is added where an electron leaves, and subtracted where one arrives. A level that takes several electrons at once is the mean of its steps. These levels weren't converged in the cell's size or checked against measurements, and a d or f level can depend strongly on the functional from which G₀W₀ starts.", "host's_gap_eV": 5.98, "levels": {"(+3/+2)": {"r²SCAN's_level_as_percent_of_HSE06's_gap": 4, "G₀W₀'s_level_above_its_valence_band_eV": 0.13, "as_percent_of_its_gap": 2, "steps": [{"from_charge": 3, "to_charge": 2, "G₀W₀'s_level_with_the_atoms_held_eV": 0.48, "r²SCAN's_relaxation_energy_eV": 0.44, "change_in_a_larger_supercell_eV": 0.08}]}, "(−2/−3)": {"r²SCAN's_level_as_percent_of_HSE06's_gap": 83, "G₀W₀'s_level_above_its_valence_band_eV": 4.74, "as_percent_of_its_gap": 79, "steps": [{"from_charge": -3, "to_charge": -2, "G₀W₀'s_level_with_the_atoms_held_eV": 4.14, "r²SCAN's_relaxation_energy_eV": 0.57, "change_in_a_larger_supercell_eV": 0.02}]}}}}, "HSE06": {"method": {"name": "HSE06 supercell at one k-point, with the atoms relaxed from where r²SCAN left them after a search in PBEsol, and corrected for its size, with r²SCAN's changes of energy in a larger supercell of 128 atoms", "program": "Our DFT code, after the semilocal runs in VASP 6.6.1, with our own scripts for the search, the relaxations and the size correction", "known_error": "As it's run here, against 33 measured levels of 4d and 5d metals on a site (21 in Si or Ge), this method was 0.12 eV off on average, or 10% of the gap (32% at worst), and mostly too high, where guessing mid-gap is 26% off. Any that it didn't find in the gap (6) count as at its edge. That passed our mark. The tests of the method as it's run here weren't blind: the calculation, and our rules for which values count, were refined after results on those cases had been seen, though nothing was fitted to them."}, "values": {"host_band_gap_eV": 5.35, "stable_charges": [2, 1, 0, -1, -2, -3], "transition_levels": [{"charges": "+2/+1", "above_valence_band_eV": 0.55, "below_conduction_band_eV": 4.8}, {"charges": "+1/0", "above_valence_band_eV": 1.38, "below_conduction_band_eV": 3.96}, {"charges": "0/-1", "above_valence_band_eV": 2.73, "below_conduction_band_eV": 2.62}, {"charges": "-1/-2", "above_valence_band_eV": 3.64, "below_conduction_band_eV": 1.71}, {"charges": "-2/-3", "above_valence_band_eV": 4.43, "below_conduction_band_eV": 0.92}], "capture_of_a_carrier": {"charge_before": -1, "captures": "hole", "zero_phonon_line_eV": 2.73, "relaxation_energy_eV": 0.55, "mean_phonon_energy_meV": 81, "huang_rhys_factor": 6.9, "classical_barrier_to_nonradiative_capture_eV": 2.13, "emission_peak_if_radiative_eV": 2.18, "emission_width_at_300_K_eV": 0.52}}}, "DD-RSH-CAM": {"method": {"name": "DD-RSH-CAM supercell at one k-point, with the atoms relaxed from where r²SCAN left them after a search in PBEsol, and corrected for its size, with r²SCAN's changes of energy in a larger supercell of 128 atoms", "program": "Our DFT code, after the semilocal runs in VASP 6.6.1, with our own scripts for the search, the relaxations and the size correction", "known_error": "As it's run here, against 31 measured levels of 4d and 5d metals on a site (21 in Si or Ge), this method was 0.17 eV off on average, or 13% of the gap (32% at worst), and mostly too high, where guessing mid-gap is 25% off. Any that it didn't find in the gap (6) count as at its edge. That passed our mark. It gave no value for 2 more. The tests of the method as it's run here weren't blind: the calculation, and our rules for which values count, were refined after results on those cases had been seen, though nothing was fitted to them."}, "values": {"host_band_gap_eV": 6.0, "stable_charges": [3, 2, 1, 0, -1, -2, -3], "transition_levels": [{"charges": "+3/+2", "above_valence_band_eV": 0.17, "below_conduction_band_eV": 5.84}, {"charges": "+2/+1", "above_valence_band_eV": 0.87, "below_conduction_band_eV": 5.13}, {"charges": "+1/0", "above_valence_band_eV": 1.67, "below_conduction_band_eV": 4.34}, {"charges": "0/-1", "above_valence_band_eV": 3.17, "below_conduction_band_eV": 2.83}, {"charges": "-1/-2", "above_valence_band_eV": 4.26, "below_conduction_band_eV": 1.74}, {"charges": "-2/-3", "above_valence_band_eV": 5.17, "below_conduction_band_eV": 0.83}], "capture_of_a_carrier": {"charge_before": -1, "captures": "hole", "zero_phonon_line_eV": 3.17, "relaxation_energy_eV": 0.57, "mean_phonon_energy_meV": 81, "huang_rhys_factor": 7.0, "classical_barrier_to_nonradiative_capture_eV": 3.0, "emission_peak_if_radiative_eV": 2.6, "emission_width_at_300_K_eV": 0.53}}}}, "agreement": "The functionals r²SCAN, HSE06 and DD-RSH-CAM agree that this defect can turn positive (a donor level) or negative (an acceptor level), but not on its charges: in r²SCAN and DD-RSH-CAM it is stable at a charge of +3, +2, +1, 0, −1, −2 and −3; in HSE06 at +2, +1, 0, −1, −2 and −3. A level counts here however deep it is, and needn't dope the crystal. Of the levels that can be compared, (+2/+1) differs most: r²SCAN, HSE06 and DD-RSH-CAM put it 16%, 10% and 14% of the way up their gaps, and differ by 6% of the gap. These results aren't independent: the hybrids start from r²SCAN's structures and spins, or from each other's, and try no other charge, and r²SCAN takes HSE06's band edges.", "formation_energy_from_the_elements_in_mid_gap": {"about": "The guest comes from its element at 0 K, and any atom that it replaces returns to its own, so no compound limits their chemical potentials. The Fermi level is in the middle of HSE06's gap, and each method has its own lowest charge there. The elements have r²SCAN's structures and magnetic orders in each method, but for weak moments and moves worth under 0.05 eV, and any change that r²SCAN found in a larger supercell is added in each. Unless it's noted otherwise, the r²SCAN and rev-vdW-DF2 values are VASP's, shifted by our DFT code's difference from it on single points in r²SCAN. The HSE06 value comes from the same code and supercells as its levels, with no dispersion forces. The rev-vdW-DF2 value comes from single points in VASP on r²SCAN's structures and spins, at each charge within 0.5 eV of the lowest in r²SCAN. HSE06's and rev-vdW-DF2's formation energies haven't been checked against measurements. HSE06's value rests on elemental Pd and Sc, and a hybrid is poorly suited to a metal with partly filled d bands.", "r²SCAN": {"program": "VASP, shifted towards our DFT code", "charge": 0, "energy_eV": 7.18}, "HSE06": {"program": "our DFT code", "charge": 0, "energy_eV": 7.17, "by_charge_with_fermi_level_at_valence_band_top_eV": {"+2": 5.24, "+1": 5.79, "0": 7.17, "−1": 9.9, "−2": 13.54, "−3": 17.97}}, "rev-vdW-DF2": {"program": "VASP, shifted towards our DFT code", "charge": 0, "energy_eV": 7.09}, "agreement": {"on_the_sign": "they agree", "spread_eV": 0.09, "spread_as_percent_of_the_mean_size": 1}}, "explaining_quantities": {"about": "These are for the first supercell, and the charges that came out stable, except those whose energy is only an estimate. Each functional relaxes from the last one's structure, and stops once it's predicted to gain under 8 meV more (16 in r²SCAN, after its first step), so distances may be a few hundredths of an Å off its own minimum, or still the last one's. One k-point can split bonds that should be equal, by as much as 6% for a soft centre in a narrow gap, and so a splitting of that size doesn't show a real distortion. A guest's move off its site may be false too. Orbitals are Kohn–Sham ones at the supercell's one k-point, which misses the band edges, and count from that functional's own valence-band top with no correction for the cell's charge, so they aren't transition levels. The nearest atoms needn't all be bonded.", "host_band_edges_on_r²SCAN's_structure_with_the_mean_potentials_aligned": {"r²SCAN": {"valence_band_top_eV": 0.0, "conduction_band_bottom_eV": 4.67}, "HSE06": {"valence_band_top_eV": -0.62, "conduction_band_bottom_eV": 4.72}}, "host_static_permittivity_in_r²SCAN_principal_values": [8.4, 8.5, 10.1], "r²SCAN": {"moments_and_shares": "within VASP's atomic spheres", "nearest_atoms_of_the_replaced_atom_Å": {"N": [2.03, 2.03, 2.04, 2.07]}, "by_charge": {"+3": {"no_atom_moved_in_this_functional": true, "nearest_atoms_Å": {"N": [1.94, 1.94, 1.94, 1.99]}, "guest_off_its_site_Å": 0.03, "largest_move_of_a_host_atom_Å": 0.11, "the_cell's_moment_μB": 0, "highest_filled_orbital": {"eV": -0.12, "percent_on_the_guest": 2}, "lowest_empty_orbital": {"eV": 0.58, "percent_on_the_guest": 43}}, "+2": {"no_atom_moved_in_this_functional": true, "nearest_atoms_Å": {"N": [1.98, 1.98, 1.99, 2.02]}, "guest_off_its_site_Å": 0.08, "largest_move_of_a_host_atom_Å": 0.12, "the_cell's_moment_μB": 1, "moment_on_the_guest_μB": 0.37, "highest_filled_orbital": {"eV": 0.39, "percent_on_the_guest": 41}, "lowest_empty_orbital": {"eV": 0.89, "percent_on_the_guest": 44}}, "+1": {"no_atom_moved_in_this_functional": true, "nearest_atoms_Å": {"N": [2.02, 2.04, 2.04, 2.04]}, "guest_off_its_site_Å": 0.05, "largest_move_of_a_host_atom_Å": 0.1, "the_cell's_moment_μB": 2, "moment_on_the_guest_μB": 0.8, "highest_filled_orbital": {"eV": 0.78, "percent_on_the_guest": 44}, "lowest_empty_orbital": {"eV": 1.31, "percent_on_the_guest": 49}}, "0": {"no_atom_moved_in_this_functional": true, "nearest_atoms_Å": {"N": [2.07, 2.08, 2.07, 2.1]}, "guest_off_its_site_Å": 0.07, "largest_move_of_a_host_atom_Å": 0.1, "the_cell's_moment_μB": 3, "moment_on_the_guest_μB": 1.33, "highest_filled_orbital": {"eV": 1.07, "percent_on_the_guest": 46}, "lowest_empty_orbital": {"eV": 2.24, "percent_on_the_guest": 58}}, "-1": {"nearest_atoms_Å": {"N": [2.13, 2.13, 2.14, 2.15]}, "guest_off_its_site_Å": 0.1, "largest_move_of_a_host_atom_Å": 0.18, "the_cell's_moment_μB": 2, "moment_on_the_guest_μB": 1.05, "highest_filled_orbital": {"eV": 2.17, "percent_on_the_guest": 61}, "lowest_empty_orbital": {"eV": 2.75, "percent_on_the_guest": 64}}, "-2": {"nearest_atoms_Å": {"N": [2.13, 2.15, 2.16, 2.39]}, "guest_off_its_site_Å": 0.43, "largest_move_of_a_host_atom_Å": 0.43, "the_cell's_moment_μB": 1, "moment_on_the_guest_μB": 0.57, "highest_filled_orbital": {"eV": 2.47, "percent_on_the_guest": 64}, "lowest_empty_orbital": {"eV": 3.0, "percent_on_the_guest": 68}}, "-3": {"nearest_atoms_Å": {"N": [2.15, 2.22, 2.33, 2.4], "Al": [2.64]}, "guest_off_its_site_Å": 0.51, "largest_move_of_a_host_atom_Å": 0.54, "the_cell's_moment_μB": 0, "highest_filled_orbital": {"eV": 2.75, "percent_on_the_guest": 68}, "lowest_empty_orbital": {"eV": 5.35, "percent_on_the_guest": 1}}}}, "HSE06": {"moments_and_shares": "Hirshfeld's and Voronoi's, in our DFT code", "nearest_atoms_of_the_replaced_atom_Å": {"N": [2.02, 2.02, 2.03, 2.07]}, "by_charge": {"+2": {"nearest_atoms_Å": {"N": [1.95, 1.95, 1.99, 1.99]}, "guest_off_its_site_Å": 0.08, "largest_move_of_a_host_atom_Å": 0.14, "the_cell's_moment_μB": 1, "moment_on_the_guest_μB": 0.35, "highest_filled_orbital": {"eV": 0.27, "percent_on_the_guest": 25}, "lowest_empty_orbital": {"eV": 1.79, "percent_on_the_guest": 34}}, "+1": {"nearest_atoms_Å": {"N": [1.99, 2.03, 2.03, 2.03]}, "guest_off_its_site_Å": 0.03, "largest_move_of_a_host_atom_Å": 0.11, "the_cell's_moment_μB": 2, "moment_on_the_guest_μB": 0.8, "highest_filled_orbital": {"eV": 0.64, "percent_on_the_guest": 28}, "lowest_empty_orbital": {"eV": 2.27, "percent_on_the_guest": 38}}, "0": {"nearest_atoms_Å": {"N": [2.06, 2.07, 2.07, 2.09]}, "guest_off_its_site_Å": 0.06, "largest_move_of_a_host_atom_Å": 0.08, "the_cell's_moment_μB": 3, "moment_on_the_guest_μB": 1.4, "highest_filled_orbital": {"eV": 0.95, "percent_on_the_guest": 30}, "lowest_empty_orbital": {"eV": 3.17, "percent_on_the_guest": 44}}, "-1": {"nearest_atoms_Å": {"N": [2.11, 2.11, 2.13, 2.14]}, "guest_off_its_site_Å": 0.08, "largest_move_of_a_host_atom_Å": 0.17, "the_cell's_moment_μB": 2, "moment_on_the_guest_μB": 1.12, "highest_filled_orbital": {"eV": 1.93, "percent_on_the_guest": 40}, "lowest_empty_orbital": {"eV": 3.67, "percent_on_the_guest": 51}}, "-2": {"nearest_atoms_Å": {"N": [2.14, 2.14, 2.15, 2.37]}, "guest_off_its_site_Å": 0.39, "largest_move_of_a_host_atom_Å": 0.41, "the_cell's_moment_μB": 1, "moment_on_the_guest_μB": 0.63, "highest_filled_orbital": {"eV": 2.33, "percent_on_the_guest": 44}, "lowest_empty_orbital": {"eV": 4.13, "percent_on_the_guest": 55}}, "-3": {"nearest_atoms_Å": {"N": [2.16, 2.2, 2.33, 2.4], "Al": [2.64]}, "guest_off_its_site_Å": 0.5, "largest_move_of_a_host_atom_Å": 0.54, "the_cell's_moment_μB": 0, "highest_filled_orbital": {"eV": 2.75, "percent_on_the_guest": 50}, "lowest_empty_orbital": {"eV": 6.29, "percent_on_the_guest": 1}}}}, "DD-RSH-CAM": {"moments_and_shares": "Hirshfeld's and Voronoi's, in our DFT code", "nearest_atoms_of_the_replaced_atom_Å": {"N": [2.02, 2.02, 2.03, 2.07]}, "by_charge": {"+3": {"nearest_atoms_Å": {"N": [1.9, 1.9, 1.9, 1.94]}, "guest_off_its_site_Å": 0.03, "largest_move_of_a_host_atom_Å": 0.15, "the_cell's_moment_μB": 0, "highest_filled_orbital": {"eV": -0.18, "percent_on_the_guest": 0}, "lowest_empty_orbital": {"eV": 2.36, "percent_on_the_guest": 31}}, "+2": {"nearest_atoms_Å": {"N": [1.93, 1.93, 1.97, 2.04]}, "guest_off_its_site_Å": 0.05, "largest_move_of_a_host_atom_Å": 0.15, "the_cell's_moment_μB": 1, "moment_on_the_guest_μB": 0.31, "highest_filled_orbital": {"eV": 0.03, "percent_on_the_guest": 21}, "lowest_empty_orbital": {"eV": 2.77, "percent_on_the_guest": 35}}, "+1": {"nearest_atoms_Å": {"N": [1.98, 2.03, 2.03, 2.04]}, "guest_off_its_site_Å": 0.01, "largest_move_of_a_host_atom_Å": 0.11, "the_cell's_moment_μB": 2, "moment_on_the_guest_μB": 0.83, "highest_filled_orbital": {"eV": 0.45, "percent_on_the_guest": 24}, "lowest_empty_orbital": {"eV": 3.16, "percent_on_the_guest": 37}}, "0": {"nearest_atoms_Å": {"N": [2.06, 2.06, 2.06, 2.09]}, "guest_off_its_site_Å": 0.05, "largest_move_of_a_host_atom_Å": 0.07, "the_cell's_moment_μB": 3, "moment_on_the_guest_μB": 1.48, "highest_filled_orbital": {"eV": 0.72, "percent_on_the_guest": 23}, "lowest_empty_orbital": {"eV": 4.24, "percent_on_the_guest": 44}}, "-1": {"nearest_atoms_Å": {"N": [2.11, 2.11, 2.14, 2.15]}, "guest_off_its_site_Å": 0.07, "largest_move_of_a_host_atom_Å": 0.17, "the_cell's_moment_μB": 2, "moment_on_the_guest_μB": 1.24, "highest_filled_orbital": {"eV": 1.79, "percent_on_the_guest": 34}, "lowest_empty_orbital": {"eV": 4.88, "percent_on_the_guest": 54}}, "-2": {"nearest_atoms_Å": {"N": [2.15, 2.16, 2.18, 2.37]}, "guest_off_its_site_Å": 0.34, "largest_move_of_a_host_atom_Å": 0.39, "the_cell's_moment_μB": 1, "moment_on_the_guest_μB": 0.73, "highest_filled_orbital": {"eV": 2.31, "percent_on_the_guest": 42}, "lowest_empty_orbital": {"eV": 5.54, "percent_on_the_guest": 57}}, "-3": {"nearest_atoms_Å": {"N": [2.17, 2.2, 2.36, 2.45], "Al": [2.61]}, "guest_off_its_site_Å": 0.51, "largest_move_of_a_host_atom_Å": 0.54, "the_cell's_moment_μB": 0, "highest_filled_orbital": {"eV": 2.78, "percent_on_the_guest": 49}, "lowest_empty_orbital": {"eV": 7.08, "percent_on_the_guest": 2}}}}}, "structure": {"host": {"relaxed_in": "r²SCAN", "relaxed_by": "our DFT code", "cell": {"a": 10.037, "b": 6.322, "c": 7.426, "beta": 132.42}, "sites": [["Sc", "2a", 0, 0, 0], ["Al", "2a", 0.0914, 0, 0.6677], ["Al", "2a", 0.5068, 0, 0.0055], ["Al", "2a", 0.5827, 0, 0.6645], ["Al", "4b", 0.2545, 0.253, 0.5017], ["Al", "4b", 0.3413, 0.2476, 0.1728], ["N", "2a", 0.2063, 0, 1.0004], ["N", "2a", 0.2828, 0, 0.6684], ["N", "2a", 0.7005, 0, 0.0034], ["N", "2a", 0.7621, 0, 0.6476], ["N", "4b", 0.0329, 0.2643, 0.1804], ["N", "4b", 0.4455, 0.2523, 0.5034]], "starting_structure": "an ordered model of a disordered alloy, made by putting other elements into a structure from the Materials Project or the Crystallography Open Database and relaxing it with the learned potential PET-OMat"}, "defect_in_r²SCAN": {"supercell_vectors_Å": [[-5.012, 6.322, 5.48], [5.012, 6.322, -5.48], [-5.026, 6.322, -5.484]], "the_16_nearest_atoms_from_the_guest_by_charge_Å": {"+3": [["N", -0.56, 0.0, -1.86], ["N", -0.52, 1.62, 0.94], ["N", -0.52, -1.62, 0.94], ["N", 1.99, 0.0, 0.0], ["N", -3.01, 0.0, 0.01], ["Al", -2.5, 1.58, 0.93], ["Al", -2.5, -1.58, 0.93], ["Al", -2.54, 0.0, -1.83], ["Al", 0.11, -1.63, -2.73], ["Al", 0.11, 1.63, -2.73], ["Al", 2.58, 1.62, 0.97], ["Al", 2.58, -1.62, 0.97], ["Al", 0.13, 3.2, -0.04], ["Al", 0.11, 1.56, 2.79], ["Al", 0.13, -3.2, -0.04], ["Al", 0.11, -1.56, 2.79]], "+2": [["N", -0.48, -1.61, 1.06], ["N", -0.48, 1.61, 1.06], ["N", -0.53, 0.0, -1.91], ["N", 2.02, 0.0, 0.04], ["N", -2.95, 0.0, 0.06], ["Al", -2.48, 0.0, -1.8], ["Al", -2.43, 1.58, 1.0], ["Al", -2.43, -1.58, 1.0], ["Al", 0.14, 1.61, -2.69], ["Al", 0.14, -1.61, -2.69], ["Al", 0.15, -3.16, 0.04], ["Al", 0.15, 3.16, 0.04], ["Al", 2.63, 0.0, -1.82], ["Al", 2.6, 1.59, 1.02], ["Al", 2.6, -1.59, 1.02], ["Al", 0.14, 1.56, 2.86]], "+1": [["N", 2.02, 0.0, 0.02], ["N", -0.55, 0.0, -1.96], ["N", -0.49, 1.7, 1.01], ["N", -0.49, -1.7, 1.01], ["N", -2.95, 0.0, 0.03], ["Al", -2.41, 1.59, 0.95], ["Al", -2.41, -1.59, 0.95], ["Al", -2.47, 0.0, -1.83], ["Al", 0.11, 1.59, -2.72], ["Al", 0.11, -1.6, -2.72], ["Al", 2.57, 1.59, 0.97], ["Al", 2.57, -1.59, 0.97], ["Al", 0.12, 3.18, 0.01], ["Al", 0.12, -3.18, 0.01], ["Al", 2.6, 0.0, -1.84], ["Al", 0.11, 1.58, 2.79]], "0": [["N", -0.72, 0.0, -1.94], ["N", -0.66, 1.69, 1.01], ["N", -0.66, -1.69, 1.01], ["N", 2.1, 0.0, 0.02], ["Al", 2.48, 1.58, 0.97], ["Al", 2.48, -1.58, 0.97], ["Al", 2.51, 0.0, -1.82], ["Al", -0.03, -1.57, -2.69], ["Al", -0.03, 1.57, -2.69], ["Al", -2.54, -1.57, 0.95], ["Al", -2.54, 1.57, 0.95], ["Al", -0.02, -3.15, 0.03], ["Al", -0.02, 3.15, 0.03], ["N", -3.15, 0.0, 0.03], ["Al", -2.6, 0.0, -1.8], ["Al", -0.02, 1.58, 2.77]], "-1": [["N", -0.71, -0.01, -2.01], ["N", -0.62, 1.69, 1.15], ["N", -0.62, -1.7, 1.14], ["N", 2.15, -0.01, 0.1], ["Al", 0.0, 1.55, -2.64], ["Al", 2.53, -0.01, -1.72], ["Al", 0.0, -1.57, -2.64], ["Al", -2.54, -0.01, -1.75], ["N", -3.1, -0.01, 0.1], ["Al", -2.47, 1.56, 1.04], ["Al", -2.47, -1.57, 1.04], ["Al", 0.01, 3.12, 0.13], ["Al", 0.01, -3.13, 0.12], ["Al", 2.51, 1.55, 1.05], ["Al", 2.51, -1.57, 1.05], ["Al", 0.02, 1.57, 2.85]], "-2": [["N", 2.12, -0.19, 0.1], ["N", -1.05, 1.52, 1.11], ["N", -1.1, -0.15, -1.86], ["N", -1.0, -1.86, 1.12], ["Al", 2.19, 1.41, 1.04], ["Al", 2.21, -0.15, -1.74], ["Al", -0.35, 1.37, -2.55], ["Al", -0.34, 2.91, 0.12], ["Al", 2.2, -1.75, 1.06], ["Al", -0.37, -1.69, -2.57], ["Al", -0.36, 1.41, 2.81], ["Al", -0.36, -3.26, 0.14], ["Al", -0.35, -1.75, 2.81], ["Al", -2.88, 1.38, 1.02], ["Al", -2.93, -0.16, -1.69], ["N", 1.57, 1.42, -2.64]], "-3": [["N", 2.14, -0.1, 0.19], ["N", -1.24, -0.08, -1.84], ["N", -1.14, 1.63, 1.22], ["N", -1.11, -1.76, 1.2], ["Al", 2.06, -0.08, -1.65], ["Al", 2.06, 1.48, 1.12], ["Al", -0.44, 1.44, -2.46], ["Al", 2.09, -1.66, 1.13], ["Al", -0.44, -1.59, -2.47], ["Al", -0.43, 2.97, 0.2], ["Al", -0.44, -3.13, 0.21], ["Al", -0.45, 1.49, 2.88], ["Al", -0.45, -1.65, 2.88], ["N", 1.48, 1.51, -2.59], ["N", 1.48, -1.67, -2.58], ["Al", -3.04, -0.08, -1.62]]}}}, "notes": {"on all the methods": ["Charges from +3 to −3 were calculated, in a supercell of 64 atoms whose images lie 9.8 Å apart. There, at one mean-value k-point, away from Γ, VASP relaxed 80 defect structures with PBEsol, and then, with r²SCAN, the best at each charge that the defect held. A relaxation stops, often at its first step in the second functional, once it is predicted to gain under 4 meV more in the first or 8 meV in the second (16 after its first step), and that gain is counted. One that runs out of steps may have up to 50 meV left. The size correction (after Kumagai and Oba) uses a static permittivity of 8.4 to 10.1 by axis. Of the structures in PBEsol, 36 began from random distortions, at charges of +3, +2, +1, 0, −1, −2 and −3. Where PBEsol left other forms near the best there, the lowest few were relaxed in r²SCAN too. Last, six in PBEsol began from the best structure of a nearby charge. That stage found no clearly lower state that is counted. Since the first supercell's size can decide between close structures, one more of them, at a charge of −3, was relaxed in r²SCAN in a larger one too. No clearly lower state came of that.", "Only the nearest neighbours are listed, so longer bonds may be left out.", "Every value leaves out spin–orbit coupling, which in r²SCAN hardly changes the host's gap.", "The host was relaxed with its symmetry kept. On a coarser k-mesh that both codes took, VASP's gap with the supercell's PAW files differs from our DFT code's in HSE06 by −0.011 eV (−0.2%), and in DD-RSH-CAM by −0.051 eV (−0.8%). The conduction-band bottom is set by our DFT code's gap, so depths below it from VASP's cells would change by as much against VASP's own.", "DD-RSH-CAM's share of exact exchange comes from the electronic permittivity in r²SCAN, and wasn't made self-consistent. Fitted to the screening in the random-phase approximation on r²SCAN's bands, its inverse range is 1.42 Å⁻¹.", "The search can still miss a lower structure. In 91 settled defects of a random sample, twelve further random starting structures at each charge that they held lowered the least energy at some Fermi level by over 0.1 eV in 11, in r²SCAN's first supercell. The median of those falls was 0.4 eV (17% of the gap), and the largest 1.9 eV. Counting unstable charges too, 27 of 424 states fell by over 0.1 eV. This record's values include no such further random structures.", "To scale any error here, 0.1 eV is 1.9% of this crystal's gap in HSE06. The tests and other runs of ours that the methods' notes cite mostly used earlier builds of the programs."], "on r²SCAN": ["Aligned by the mean electrostatic potential, HSE06's valence-band top lies 0.62 eV below r²SCAN's, and its conduction-band bottom 0.05 eV above r²SCAN's, whose gap is 4.67 eV with the supercell's settings. Unless it is said below, a deep level stays put while those edges move, so its depth changes by that edge's shift.", "With r²SCAN, VASP also relaxed the states that are stable or nearly so in a larger supercell, of 128 atoms whose images lie 11.9 Å apart, and corrected them likewise. That changed their energies by −0.10 eV at +3, −0.01 eV at +2, −0.05 eV at +1, 0.00 eV at 0, −0.01 eV at −1, 0.00 eV at −2 and +0.02 eV at −3. The results include those changes, while the structures and the relaxation that follows a capture are the first cell's. Any other charge takes the change of the nearest one that was repeated. Counting from the valence-band top, the first cell alone gave (+3/+2) at 0.15 eV; (+2/+1) at 0.86 eV; (+1/0) at 1.59 eV; (0/−1) at 3.02 eV; (−1/−2) at 3.80 eV; (−2/−3) at 4.43 eV.", "At a charge of −1, with two unpaired electrons and 62% of the atoms' spin on one Pd, it has 4 N at 2.13 to 2.15 Å, where Sc had 4 N at 2.02 to 2.07 Å. At a charge of −2, with one unpaired electron and 67% of the atoms' spin on one Pd, it has 4 N at 2.13 to 2.39 Å, where Sc had 4 N at 2.02 to 2.07 Å, and lies 0.4 Å off the site. At a charge of 0, with three unpaired electrons and 54% of the atoms' spin on one Pd, it has 4 N at 2.07 to 2.10 Å, where Sc had 4 N at 2.02 to 2.07 Å. At a charge of +1, with two unpaired electrons and 48% of the atoms' spin on one Pd, it has 4 N at 2.03 Å, where Sc had 4 N at 2.02 to 2.07 Å. At a charge of −3, it has 4 N at 2.15 to 2.40 Å, where Sc had 4 N at 2.02 to 2.07 Å, and lies 0.5 Å off the site.", "These energies put the crystal 84 meV per atom above its competing phases of other formulas, so it is taken as level with them, which narrows the chemical potentials' range or fixes them.", "At a charge of −1 the defect can capture a hole from the valence-band top, which frees 3.01 eV. The atoms then move, by 1.3 amu^½ Å in mass-weighted distance, and give 0.50 eV to phonons, so the emission peaks at 2.51 eV. Of that relaxation, 0.23 eV is the correction for the cell's size, mostly for the ions' polarisation beyond it. The motion and its forces are only those within the cell. By the forces that set off that motion, the phonons' mean energy is 76 meV, and so the Huang–Rhys factor is 6.6. That makes the band 0.46 eV wide at half its height in the cold, and 0.48 eV at 300 K. The two states' parabolas cross 3.2 eV up, which is the classical barrier to capture without light. Any error in HSE06's gap passes into these energies. Stiff modes rule the phonons' mean energy, so the Huang–Rhys factor is a lower bound. This isn't the light of a transition within Pd's own d or f shells, which wasn't calculated. The hole is taken from its band's edge, though by this method it first traps itself in this crystal, by 0.40 eV, which would lower the zero-phonon line by as much. In our tests of an earlier version of this method in GaN, emission peaks were 0.15 to 0.9 eV too low, or 4 to 26% of its gap.", "Where Pd has a partly filled d or f shell, its levels are less sure, since r²SCAN misplaces such a shell. That near the valence-band top, and at so high a charge, (+3/+2) may not lie in the gap at all, given the error of the correction for the cell's size.", "N₂ is taken as no richer than at 1000 K and 1 bar, and all else is at 0 K. With the Fermi level less than 0.26 eV below the conduction-band bottom its energy is below zero, so it would form until it had pushed the Fermi level back. No growth is in equilibrium with so unstable a crystal. ", "The size correction reaches 2.2 eV in the first supercell, so the energy at a charge of +3 and −3 is less sure. The level (+3/+2) lies inside r²SCAN's own valence band, and would leave the gap if it moved with that edge to HSE06's. By this method, the last hole at a charge of +3 is bound hardly more deeply, if at all, than one that traps itself in the perfect crystal, which gains 0.40 eV with its self-interaction avoided. So it may belong or pass to the host, and that charge may not be stable. Its structure at a charge of +3 and +2 isn't described here, and may differ by bonds that are broken or made. HSE06 often makes so wide a gap too narrow, by a few tenths of an eV or, in the widest, by over 2 eV, so levels may lie further from one edge or both than is given, and one just inside the true gap may be missed. The edges' error also passes into the formation energies of charged states, and of those with a shallow or localised carrier.", "The chemical potentials rest on energies at 0 K in r²SCAN, by our DFT code, of the elements, the host and any competing phases, each relaxed within its symmetry and searched for lower magnetic states in small cells. Those phases were picked from lists of known and predicted crystals by earlier calculations and learned potentials' estimates, so one may have been missed. Unmeasured cells that seem to be only the host with a little of the guest weren't counted.", "The potentials depend on a compound of which our lists have no measured structure. If it isn't really so stable, the defect would usually cost less."], "on HSE06": ["Our DFT code then relaxed the perfect cell and seven of the defect's structures in HSE06, on the same lattice. The perfect cell's atoms moved by up to 0.01 Å, which gained 0.01 eV, and the defect's structures were given the same moves beforehand. The valence-band top and the gap of 5.35 eV are HSE06's by our DFT code for the crystal's own cell, whose atoms were relaxed likewise, but on a k-mesh and with its symmetry kept. That hardly changed the gap.", "At each structure's end our DFT code searched for a lower electronic state, with the net spin free. The atoms were held in that search, so it can miss a state that is lower only once they have moved. For the states that count it found none more than 0.03 eV lower.", "With r²SCAN, VASP also relaxed the states that are stable or nearly so in a larger supercell, of 128 atoms whose images lie 11.9 Å apart, and corrected them likewise. That changed their energies by −0.10 eV at +3, −0.01 eV at +2, −0.05 eV at +1, 0.00 eV at 0, −0.01 eV at −1, 0.00 eV at −2 and +0.02 eV at −3. HSE06 wasn't run in that cell, and its energies at those charges are given the same changes. Any other charge takes the change of the nearest one that was repeated.", "As the Fermi level rises through the gap, the defect's charge goes from +2 to +1, then 0, then −1, then −2, then −3. (+2/+1) lies 0.55 eV above the valence-band top and 4.80 eV below the conduction-band bottom. (+1/0) lies 1.38 eV above the valence-band top and 3.96 eV below the conduction-band bottom. (0/−1) lies 2.73 eV above the valence-band top and 2.62 eV below the conduction-band bottom. (−1/−2) lies 3.64 eV above the valence-band top and 1.71 eV below the conduction-band bottom. (−2/−3) lies 4.43 eV above the valence-band top and 0.92 eV below the conduction-band bottom.", "Counting from the valence-band top, the study from r²SCAN's energies, in the same gap, has (+3/+2) at 0.23 eV; (+2/+1) at 0.83 eV; (+1/0) at 1.64 eV; (0/−1) at 3.01 eV; (−1/−2) at 3.81 eV; (−2/−3) at 4.46 eV.", "At a charge of −1, with two unpaired electrons and 56% of the atoms' spin on one Pd, it has 4 N at 2.12 Å, where Sc had 4 N at 2.02 to 2.06 Å. At a charge of 0, with three unpaired electrons and 47% of the atoms' spin on one Pd, it has 4 N at 2.06 to 2.09 Å, where Sc had 4 N at 2.02 to 2.06 Å. At a charge of −2, with one unpaired electron and 62% of the atoms' spin on one Pd, it has 4 N at 2.14 to 2.37 Å, where Sc had 4 N at 2.02 to 2.06 Å, and lies 0.4 Å off the site. At a charge of +1, with two unpaired electrons and 40% of the atoms' spin on one Pd, it has 4 N at 1.99 to 2.03 Å, where Sc had 4 N at 2.02 to 2.06 Å. At a charge of −3, it has 4 N at 2.16 to 2.40 Å and 1 Al at 2.64 Å, where Sc had 4 N at 2.02 to 2.06 Å, and lies 0.5 Å off the site.", "The defect's own relaxation in HSE06 gained 0.06 eV at +3, 0.03 eV at +2, 0.01 eV at +1, 0.00 eV at 0, 0.01 eV at −1, 0.01 eV at −2 and 0.01 eV at −3.", "At a charge of −1 the defect can capture a hole from the valence-band top, which frees 2.73 eV. The atoms then move, by 1.1 amu^½ Å in mass-weighted distance, and give 0.55 eV to phonons, so the emission peaks at 2.18 eV. Of that relaxation, 0.23 eV is the correction for the cell's size, mostly for the ions' polarisation beyond it. The motion and its forces are only those within the cell. By the forces that set off that motion, the phonons' mean energy is 81 meV, and so the Huang–Rhys factor is 6.9. That makes the band 0.50 eV wide at half its height in the cold, and 0.52 eV at 300 K. The two states' parabolas cross 2.1 eV up, which is the classical barrier to capture without light. Any error in HSE06's gap passes into these energies. Stiff modes rule the phonons' mean energy, so the Huang–Rhys factor is a lower bound. This isn't the light of a transition within Pd's own d or f shells, which wasn't calculated. This hybrid's light, as it's calculated here, wasn't checked against measurement.", "Where Pd has a partly filled d or f shell, its levels are less sure, since its starting structures and spins come from semilocal functionals, and a hybrid too can misplace such a shell.", "HSE06 often makes so wide a gap too narrow, by a few tenths of an eV or, in the widest, by over 2 eV, so levels may lie further from one edge or both than is given, and one just inside the true gap may be missed.", "The search can miss holes that are trapped on separate anions, and the hybrid was given a further start for them only where its notes say so, on one choice of atoms. So a state with several holes may lie lower than any here, by some tenths of an eV or more, which would move or add levels on the valence band's side."], "on DD-RSH-CAM": ["Our DFT code then relaxed the perfect cell and seven of the defect's structures in DD-RSH-CAM, on the same lattice. The perfect cell's atoms moved by up to 0.01 Å, which gained 0.01 eV, and the defect's structures were given the same moves beforehand. The valence-band top and the gap of 6.00 eV are DD-RSH-CAM's by our DFT code for the crystal's own cell, whose atoms were relaxed likewise, but on a k-mesh and with its symmetry kept. That hardly changed the gap. DD-RSH-CAM's share of exact exchange falls from 100% at short range to 22% at long range, which is the inverse of the crystal's electronic permittivity, and is half way between at 0.3 Å.", "At each structure's end our DFT code searched for a lower electronic state, with the net spin free. The atoms were held in that search, so it can miss a state that is lower only once they have moved. For the states that count it found none more than 0.03 eV lower.", "With r²SCAN, VASP also relaxed the states that are stable or nearly so in a larger supercell, of 128 atoms whose images lie 11.9 Å apart, and corrected them likewise. That changed their energies by −0.10 eV at +3, −0.01 eV at +2, −0.05 eV at +1, 0.00 eV at 0, −0.01 eV at −1, 0.00 eV at −2 and +0.02 eV at −3. DD-RSH-CAM wasn't run in that cell, and its energies at those charges are given the same changes. Any other charge takes the change of the nearest one that was repeated.", "As the Fermi level rises through the gap, the defect's charge goes from +3 to +2, then +1, then 0, then −1, then −2, then −3. (+3/+2) lies 0.17 eV above the valence-band top and 5.84 eV below the conduction-band bottom. (+2/+1) lies 0.87 eV above the valence-band top and 5.13 eV below the conduction-band bottom. (+1/0) lies 1.67 eV above the valence-band top and 4.34 eV below the conduction-band bottom. (0/−1) lies 3.17 eV above the valence-band top and 2.83 eV below the conduction-band bottom. (−1/−2) lies 4.26 eV above the valence-band top and 1.74 eV below the conduction-band bottom. (−2/−3) lies 5.17 eV above the valence-band top and 0.83 eV below the conduction-band bottom.", "Counting from the valence-band top, the study from r²SCAN's energies, in HSE06's gap of 5.3 eV, has (+3/+2) at 0.23 eV; (+2/+1) at 0.83 eV; (+1/0) at 1.64 eV; (0/−1) at 3.01 eV; (−1/−2) at 3.81 eV; (−2/−3) at 4.46 eV. That puts (+3/+2) 5.12 eV, (+2/+1) 4.51 eV, (+1/0) 3.71 eV, (0/−1) 2.33 eV, (−1/−2) 1.54 eV and (−2/−3) 0.89 eV below HSE06's conduction-band bottom.", "At a charge of −1, with two unpaired electrons and 62% of the atoms' spin on one Pd, it has 4 N at 2.11 to 2.15 Å, where Sc had 4 N at 2.02 to 2.06 Å. At a charge of 0, with three unpaired electrons and 49% of the atoms' spin on one Pd, it has 4 N at 2.06 to 2.09 Å, where Sc had 4 N at 2.02 to 2.06 Å. At a charge of −2, with one unpaired electron and 72% of the atoms' spin on one Pd, it has 4 N at 2.15 to 2.37 Å, where Sc had 4 N at 2.02 to 2.06 Å, and lies 0.3 Å off the site. At a charge of +1, with two unpaired electrons and 39% of the atoms' spin on one Pd, it has 4 N at 1.98 to 2.04 Å, where Sc had 4 N at 2.02 to 2.06 Å. At a charge of −3, it has 4 N at 2.17 to 2.45 Å and 1 Al at 2.61 Å, where Sc had 4 N at 2.02 to 2.06 Å, and lies 0.5 Å off the site.", "The defect's own relaxation in DD-RSH-CAM gained 0.09 eV at +3, 0.07 eV at +2, 0.02 eV at +1, 0.01 eV at 0, 0.01 eV at −1, 0.05 eV at −2 and 0.03 eV at −3.", "At a charge of −1 the defect can capture a hole from the valence-band top, which frees 3.17 eV. The atoms then move, by 1.1 amu^½ Å in mass-weighted distance, and give 0.57 eV to phonons, so the emission peaks at 2.60 eV. Of that relaxation, 0.23 eV is the correction for the cell's size, mostly for the ions' polarisation beyond it. The motion and its forces are only those within the cell. By the forces that set off that motion, the phonons' mean energy is 81 meV, and so the Huang–Rhys factor is 7.0. That makes the band 0.50 eV wide at half its height in the cold, and 0.53 eV at 300 K. The two states' parabolas cross 3.0 eV up, which is the classical barrier to capture without light. Any error in DD-RSH-CAM's gap passes into these energies. Stiff modes rule the phonons' mean energy, so the Huang–Rhys factor is a lower bound. This isn't the light of a transition within Pd's own d or f shells, which wasn't calculated. This hybrid's light, as it's calculated here, wasn't checked against measurement.", "Where Pd has a partly filled d or f shell, its levels are less sure, since its starting structures and spins come from semilocal functionals, and a hybrid too can misplace such a shell. That near the valence-band top, and at so high a charge, (+3/+2) may not lie in the gap at all, given the error of the correction for the cell's size.", "In the study in r²SCAN, the last hole at a charge of +3 is bound hardly more deeply, if at all, than one that traps itself in the perfect crystal, which gains 0.40 eV with its self-interaction avoided. So it may belong or pass to the host, and that charge may not be stable.", "The search can miss holes that are trapped on separate anions, and the hybrid was given a further start for them only where its notes say so, on one choice of atoms. So a state with several holes may lie lower than any here, by some tenths of an eV or more, which would move or add levels on the valence band's side."]}, "run_times": ["HSE06 single point, with a search for lower states, in our DFT code, 2 runs (64 atoms): 113 to 123 s each on 8 vCPUs (AMD EPYC).", "HSE06 relaxation, with a search for lower states, in our DFT code, 8 runs (64 atoms): 65 to 709 s each on 8 vCPUs (AMD EPYC, Intel Xeon).", "HSE06 band edges of the host in our DFT code (16 atoms): 15 s on 16 vCPUs (AMD EPYC).", "HSE06 relaxation of the host's own cell in our DFT code (16 atoms): 73 s on 8 vCPUs (Intel Xeon).", "HSE06 band edges of the host in our DFT code (16 atoms): 43 s on 8 vCPUs (AMD EPYC).", "DD-RSH-CAM single point, with a search for lower states, in our DFT code, 2 runs (64 atoms): 198 to 510 s each on 8 vCPUs (AMD EPYC, Intel Xeon).", "DD-RSH-CAM relaxation, with a search for lower states, in our DFT code, 8 runs (64 atoms): 95 to 950 s each on 8 vCPUs (AMD EPYC, Intel Xeon).", "DD-RSH-CAM band edges of the host in our DFT code (16 atoms): 23 s on 16 vCPUs (AMD EPYC).", "DD-RSH-CAM relaxation of the host's own cell in our DFT code (16 atoms): 127 s on 8 vCPUs (Intel Xeon).", "DD-RSH-CAM band edges of the host in our DFT code (16 atoms): 192 s on 8 vCPUs (Intel Xeon).", "HSE06 single point of a reference in our DFT code, 2 runs (1 to 2 atoms): 32 to 34 s each on 8 vCPUs (AMD EPYC, Intel Xeon).", "r²SCAN single point, with a search for lower states, in our DFT code, 8 runs (64 atoms): 20 to 180 s each on 8 vCPUs (AMD EPYC, Intel Xeon).", "r²SCAN single point of a reference in our DFT code, 2 runs (1 to 2 atoms): 3 to 8 s each on 8 vCPUs (AMD EPYC).", "G₀W₀ of the host in our DFT code (16 atoms): 19 s on 16 vCPUs (AMD EPYC).", "G₀W₀ of a doped supercell in our DFT code, 2 runs (64 atoms): 33 to 73 s each on 16 vCPUs (AMD EPYC)."]}